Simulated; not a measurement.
{"series": "Loss of a proton from Zn(II) with n × imidazole, at a net charge of +2", "what_changes": "the number of ligands, n", "about": "These values are gathered from the members' own records, and the series may have further members that aren't given here. A pair of members is compared in the methods that have both. The methods disagree on it if two put it in opposite orders, each by more than any stated margin, and it's otherwise too close to tell if one is within that margin. Signs are counted likewise. A percentage is null where the mean size is within the margin. Agreement between methods doesn't show that they're right.", "quantities": [{"quantity": "pKa, with 12 outer waters", "methods_and_checks": ["Single points in def2-TZVPD and SMD water, with any CCSD(T) in a local approximation (DLPNO) and near its basis limit, on B3LYP-D4's structures and vibrations of the lowest forms that a learned potential proposed, at 25 °C. Any CCSD(T) has ωB97M-V's outer waters. All methods share their arrangements, which scatter by about 6 kJ/mol a solute, so small differences between members may be chance. Against 183 pKa values of complexes and oxoacids that were measured, or follow from measured constants, ωB97M-V's values with 12 outer waters were 1.6 powers of ten off on average (26% of their mean size), with a mean error of −0.3. The other methods' average misses were: PBE0-D3(BJ) 2.2, r²SCAN-D4 2.6, CCSD(T) 2.1 (on 81). Between like-charged cases that differ only in the ion or the ligand, the 1548 changes were off by 55% of their measured mean size, and 90% of the 1221 of a power of ten or more had the right sign. Within one oxidation state, the 563 changes were off by 80% of their measured mean size, and 85% of the 362 of a power of ten or more had the right sign. The check of ωB97M-V, whose marks were 2 powers of ten, 50% and 85%, was missed. "], "members": [{"member": "n = 1", "note": "[Zn(C₃H₄N₂)(H₂O)₅]²⁺ ⇌ [Zn(C₃H₄N₂)(OH)(H₂O)₃]⁺ + H₂O + H⁺.", "ωB97M-V": 8.2, "PBE0-D3(BJ)": 4.1, "r²SCAN-D4": 5.0, "CCSD(T)": 6.8}, {"member": "n = 2", "note": "[Zn(C₃H₄N₂)₂(H₂O)₄]²⁺ ⇌ [Zn(C₃H₄N₂)₂(OH)(H₂O)]⁺ + 2 H₂O + H⁺.", "ωB97M-V": 8.3, "PBE0-D3(BJ)": 2.3, "r²SCAN-D4": 4.8}], "agreement": {"margin": 0.5, "all methods": {"on_each_member's_sign": {"agree": 2, "disagree": 0}, "on_each_pair's_order": {"agree": 0, "disagree": 0, "too_close_to_tell": 1}}, "PBE0-D3(BJ) against ωB97M-V": {"on_each_member's_sign": {"agree": 2, "disagree": 0}, "on_each_pair's_order": {"agree": 0, "disagree": 0, "too_close_to_tell": 1}, "mean_difference": -5.05, "mean_absolute_difference_as_percent_of_the_mean_size": 61.2, "mean_absolute_difference_in_changes_between_members_as_percent_of_their_mean_size": null}, "r²SCAN-D4 against ωB97M-V": {"on_each_member's_sign": {"agree": 2, "disagree": 0}, "on_each_pair's_order": {"agree": 0, "disagree": 0, "too_close_to_tell": 1}, "mean_difference": -3.35, "mean_absolute_difference_as_percent_of_the_mean_size": 40.6, "mean_absolute_difference_in_changes_between_members_as_percent_of_their_mean_size": null}}}, {"quantity": "pKa, with no outer waters", "methods_and_checks": ["Single points in def2-TZVPD and SMD water, with any CCSD(T) in a local approximation (DLPNO) and near its basis limit, on B3LYP-D4's structures and vibrations of the lowest forms that a learned potential proposed, at 25 °C. Each species' form was chosen by ωB97M-V, allowing for outer waters, and so needn't be its lowest without them, or in another method. Against 184 pKa values of complexes and oxoacids that were measured, or follow from measured constants, ωB97M-V's values with no outer waters were 3.7 powers of ten off on average (61% of their mean size), with a mean error of −1.6. The other methods' average misses were: PBE0-D3(BJ) 3.7, r²SCAN-D4 3.6, LC-ωPBE-D3(BJ) 3.8, CCSD(T) 4.3 (on 98). Between like-charged cases that differ only in the ion or the ligand, the 1583 changes were off by 91% of their measured mean size, and 87% of the 1256 of a power of ten or more had the right sign. Within one oxidation state, the 564 changes were off by 118% of their measured mean size, and 85% of the 363 of a power of ten or more had the right sign. The check of ωB97M-V, whose marks were 2 powers of ten, 50% and 85%, was missed. "], "members": [{"member": "n = 1", "note": "[Zn(C₃H₄N₂)(H₂O)₅]²⁺ ⇌ [Zn(C₃H₄N₂)(OH)(H₂O)₃]⁺ + H₂O + H⁺.", "ωB97M-V": 6.1, "PBE0-D3(BJ)": 8.2, "r²SCAN-D4": 7.7, "LC-ωPBE-D3(BJ)": 7.7, "CCSD(T)": 6.3}, {"member": "n = 2", "note": "[Zn(C₃H₄N₂)₂(H₂O)₄]²⁺ ⇌ [Zn(C₃H₄N₂)₂(OH)(H₂O)]⁺ + 2 H₂O + H⁺.", "ωB97M-V": 4.0, "PBE0-D3(BJ)": 5.2, "r²SCAN-D4": 5.7, "LC-ωPBE-D3(BJ)": 4.1}], "agreement": {"margin": 0.5, "all methods": {"on_each_member's_sign": {"agree": 2, "disagree": 0}, "on_each_pair's_order": {"agree": 1, "disagree": 0}}, "PBE0-D3(BJ) against ωB97M-V": {"on_each_member's_sign": {"agree": 2, "disagree": 0}, "on_each_pair's_order": {"agree": 1, "disagree": 0}, "mean_difference": 1.65, "mean_absolute_difference_as_percent_of_the_mean_size": 32.7, "mean_absolute_difference_in_changes_between_members_as_percent_of_their_mean_size": 42.9}, "r²SCAN-D4 against ωB97M-V": {"on_each_member's_sign": {"agree": 2, "disagree": 0}, "on_each_pair's_order": {"agree": 1, "disagree": 0}, "mean_difference": 1.65, "mean_absolute_difference_as_percent_of_the_mean_size": 32.7, "mean_absolute_difference_in_changes_between_members_as_percent_of_their_mean_size": 4.8}, "LC-ωPBE-D3(BJ) against ωB97M-V": {"on_each_member's_sign": {"agree": 2, "disagree": 0}, "on_each_pair's_order": {"agree": 1, "disagree": 0}, "mean_difference": 0.85, "mean_absolute_difference_as_percent_of_the_mean_size": 16.8, "mean_absolute_difference_in_changes_between_members_as_percent_of_their_mean_size": 71.4}}}]}